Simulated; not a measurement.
{"formula": "(ClO2)RuF6", "space_group": "P2/c", "property": "Bader charges", "method": {"name": "r²SCAN+rVV10, with Bader's analysis of the density", "program": "our DFT code", "known_error": "In our tests on over 100 crystals, our DFT code's and VASP's mean charges of an element differed by 0.01 e in the median, and by about 0.3 e at most, in perchlorates, where our DFT code's match a calculation with all the electrons."}, "notes": ["A Bader charge is not an oxidation state: in a salt it's usually smaller, and in an alloy it also counts how the atoms share the space.", "Our own script averages the atoms' charges, and gives any maximum of the density on a bond between two like atoms of a non-metal or metalloid to those atoms.", "The remaining notes are on the crystal's structure and ground state.", "Without a U, the gap in r²SCAN+rVV10 of a compound with moments on an open d shell can be several times too narrow.", "r²SCAN+rVV10 can choose the wrong magnetic order, or give one to a crystal that really has none."], "caution": "The crystal's structure or ground state is in some doubt; see the notes after the results.", "values": {"mean_charges_e": {"Ru": 2.54, "Cl": 2.46, "O": -0.85, "F": -0.55}, "mean_basin_volumes_Å3": {"Ru": 9.3, "Cl": 10.1, "O": 15.3, "F": 14.3}}, "structure": {"cell": {"a": 6.956, "b": 5.627, "c": 9.503, "beta": 133}, "sites": [["Ru", "2e", 0, -0.0072, 0.25], ["Cl", "2f", 0.5, 0.6398, 0.25], ["O", "4g", 0.3627, 0.491, 0.5777], ["F", "4g", 0.1386, 0.2551, 0.7051], ["F", "4g", 0.1461, 0.2204, 0.2078], ["F", "4g", 0.3029, 0.0106, 1.0108]], "relaxed_in": "r²SCAN+rVV10", "starting_structure": "a calculated one from the Materials Project"}, "ground_state": {"method": "r²SCAN+rVV10", "program": "our DFT code", "energy_above_hull_meV_per_atom": 0, "magnetic_order": "antiferromagnetic"}, "notes_on_the_results": {"notes": ["The remaining notes are on the crystal's structure and ground state.", "The ground state leaves out spin–orbit coupling, which is strong on Ru, and can change or remove the moments, and with them the order and any gap."]}, "run_times": {"this_property": ["Our DFT code, r²SCAN+rVV10 single point with Bader charges (40 atoms, 72 k-points, spin-polarised): 1.8 min on 16 vCPUs (AMD EPYC)."]}}